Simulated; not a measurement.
{"formula": "MgCd7O8", "space_group": "P3m1", "property": "band gap under pressure", "method": {"name": "r²SCAN, from cells of slightly less and more volume with the shape and atoms relaxed, at 0 K", "program": "dft", "known_error": "In our tests of r²SCAN on nine mostly stiff crystals without moments, the gap's dE/d ln V was on average 1.0 eV from the measured one and its dE/dP 7 meV per GPa, though a soft crystal's error per GPa can be many times that."}, "notes": ["The remaining notes are on the crystal's structure and ground state.", "The gap of an oxide of Zn, Cd, In or tetravalent Sn in r²SCAN is often half the real one."], "caution": "Some of these results are doubtful; see the notes after them.", "structure": {"cell": {"a": 7.184, "c": 5.597}, "sites": [["Mg", "1a", 0, 0, 0], ["Cd", "1b", "1/3", "2/3", 0.4919], ["Cd", "3d", 0.5026, 0.4974, 0.9916], ["Cd", "3d", 0.8376, 0.1624, 0.498], ["O", "1a", 0, 0, 0.3512], ["O", "1b", "1/3", "2/3", 0.8873], ["O", "3d", 0.5019, 0.4981, 0.3877], ["O", "3d", 0.8464, 0.1536, 0.8947]], "relaxed_in": "r²SCAN", "starting_structure": "a calculated one, made by putting other elements into a structure from the Materials Project or the Crystallography Open Database and relaxing it with the learned potential PET-OMat"}, "values": {"gap_slope_with_pressure_meV_per_GPa": 6.1, "gap_slope_with_log_volume_eV": -0.63, "least_direct_gap_slope_with_log_volume_eV": null, "hydrostatic_bulk_modulus_GPa": 104}, "ground_state": {"method": "r²SCAN", "program": "dft", "energy_above_hull_meV_per_atom": 89, "band_gap_eV": 0.51, "magnetic_order": "none"}, "notes_on_the_results": {"notes": ["With 2% less and more volume (steps of 0.02 in ln V), and the shape and atoms relaxed, the pressure changes by +2.12 and −2.03 GPa, which is a bulk modulus of 104 GPa. Each 1% of volume changes a by 0.17% and c by 0.67%.", "The r²SCAN gap changes by +12 meV when squeezed and by −13 meV when stretched, so dE/d ln V is −0.63 eV and dE/dP is 6.1 meV per GPa.", "The least direct gap is given no slope, since the cell folds the bands of a smaller one.", "A slope of under 1 eV in the volume is within the method's error, so even its sign is unsure."]}, "run_times": {"this_property": ["r²SCAN relaxation in a fixed cell, 7 runs (16 atoms, 189 k-points): from 12 s (3 steps) to 25 s (4 steps) on 16 vCPUs (AMD EPYC), summing to 1.9 min.", "r²SCAN single point with band energies, 2 runs (16 atoms, 150 k-points, bands at 28 k-points): 32 to 33 s each on 4 vCPUs (AMD EPYC).", "r²SCAN single point with band energies (16 atoms, 150 k-points, bands at 33 k-points): 14 s on 16 vCPUs (AMD EPYC).", "Together these used 39 vCPU-minutes."]}}